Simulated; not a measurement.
{"series": "Wet etching by H₂O₂, as an oxidant, with 2 further water molecules: In(OH)₂(H₂O) bound to an element of group V", "what_changes": "the group that leaves", "about": "These values are gathered from the members' own records, and the series may have further members that aren't given here. A pair of members is compared in the methods that have both. The methods disagree on it if two put it in opposite orders, each by more than any stated margin, and it's otherwise too close to tell if one is within that margin. Signs are counted likewise. A percentage is null where the mean size is within the margin. Agreement between methods doesn't show that they're right.", "quantities": [{"quantity": "the free-energy barrier at 25 °C, in kJ/mol, as the largest rise from the separate reactants, their complex or an intermediate", "methods_and_checks": ["Each cluster is a free molecule, whose name gives the bond that breaks after a dash, or as atoms 1 and 2 of its SMILES, and one step's rate isn't a film's etch rate. The functionals' values are def2-TZVPD single points by PySCF 2.15.1, in SMD water unless another continuum is named, on B3LYP-D4's structures, which a learned potential proposed, and with B3LYP-D4's vibrations. Any CCSD(T) is Psi4 1.11's DLPNO, with MP2's correction to the basis limit and ωB97M-V's solvation. The separate reactants are the cluster alone, and the etchant with its waters, each at 1 mol/L but for water, which is pure. Every method's barrier is along the path whose top is the lowest found by ωB97M-V, though it may start from a minimum beside that path, and every method's highest free energy is on that same path, which needn't be the lowest by the other methods. These calculations missed their check against measurements. ωB97M-V's barriers are 13 kJ/mol (17%) off on average for molecules in water, and order 49 of 53 clearly different pairs rightly, but its differences are about as far off as the measured ones are large. Against films' etch rates it's 27 kJ/mol (30%) off for Si, Ge and their compounds, and 44 (54%) too low for metals' oxides. It orders only 24 of 35 clear pairs of films rightly, and wrongly makes nitride faster than silica in dilute HF, and Ge slower than Si in H₂O₂.", "A metal starts with at most four neighbours here, fewer than it has in many solids, and so may react far more easily than its film. Its levels include its uptake of water, which is taken to be fast, so they aren't like for like with a nonmetal's. It can take up only the case's own few waters, which it shares with any second metal, so it may still have too few.", "In our oxidations by peroxides, ωB97M-V is on average 14 kJ/mol (about 12% of the barrier) above CCSD(T) at 100 highest saddles whose O–O is over 1.7 Å, by up to 49, but on average level with it at 292 shorter ones. So a barrier with a long O–O is probably too high, and its choice between two mechanisms with unlike O–O lengths is unreliable.", "The products' complex is the lowest oxidised form that was found, which may lie further steps beyond the last saddle."], "members": [{"member": "In(OH)₂(H₂O)–PH₂", "note": "Oxidation in several steps. Its record lists a doubt.", "ωB97M-V": 123.8, "PBE0-D3(BJ)": 102.5, "r²SCAN-D4": 72.5, "LC-ωPBE-D3(BJ)": 139.9, "ωB97M-V in C-PCM": 128.7}, {"member": "In(OH)₂(H₂O)–AsH₂", "note": "Oxidation in several steps.", "ωB97M-V": 125.4, "r²SCAN-D4": 73.4, "LC-ωPBE-D3(BJ)": 153.5, "ωB97M-V in C-PCM": 121.8}]}, {"quantity": "the path's highest free energy above the separate reactants at 25 °C, in kJ/mol", "methods_and_checks": ["Each cluster is a free molecule, whose name gives the bond that breaks after a dash, or as atoms 1 and 2 of its SMILES, and one step's rate isn't a film's etch rate. The functionals' values are def2-TZVPD single points by PySCF 2.15.1, in SMD water unless another continuum is named, on B3LYP-D4's structures, which a learned potential proposed, and with B3LYP-D4's vibrations. Any CCSD(T) is Psi4 1.11's DLPNO, with MP2's correction to the basis limit and ωB97M-V's solvation. The separate reactants are the cluster alone, and the etchant with its waters, each at 1 mol/L but for water, which is pure. Every method's barrier is along the path whose top is the lowest found by ωB97M-V, though it may start from a minimum beside that path, and every method's highest free energy is on that same path, which needn't be the lowest by the other methods. These calculations missed their check against measurements. ωB97M-V's barriers are 13 kJ/mol (17%) off on average for molecules in water, and order 49 of 53 clearly different pairs rightly, but its differences are about as far off as the measured ones are large. Against films' etch rates it's 27 kJ/mol (30%) off for Si, Ge and their compounds, and 44 (54%) too low for metals' oxides. It orders only 24 of 35 clear pairs of films rightly, and wrongly makes nitride faster than silica in dilute HF, and Ge slower than Si in H₂O₂.", "A metal starts with at most four neighbours here, fewer than it has in many solids, and so may react far more easily than its film. Its levels include its uptake of water, which is taken to be fast, so they aren't like for like with a nonmetal's. It can take up only the case's own few waters, which it shares with any second metal, so it may still have too few.", "In our oxidations by peroxides, ωB97M-V is on average 14 kJ/mol (about 12% of the barrier) above CCSD(T) at 100 highest saddles whose O–O is over 1.7 Å, by up to 49, but on average level with it at 292 shorter ones. So a barrier with a long O–O is probably too high, and its choice between two mechanisms with unlike O–O lengths is unreliable.", "The products' complex is the lowest oxidised form that was found, which may lie further steps beyond the last saddle."], "members": [{"member": "In(OH)₂(H₂O)–PH₂", "ωB97M-V": 119.5, "PBE0-D3(BJ)": 94.9, "r²SCAN-D4": 54.5, "LC-ωPBE-D3(BJ)": 139.2, "ωB97M-V in C-PCM": 110.3}, {"member": "In(OH)₂(H₂O)–AsH₂", "ωB97M-V": 123.0, "r²SCAN-D4": 54.8, "LC-ωPBE-D3(BJ)": 152.2, "ωB97M-V in C-PCM": 109.8}]}, {"quantity": "the free energy of the whole reaction with the neutral reagent, between separate molecules with no explicit water at 25 °C, in kJ/mol", "methods_and_checks": ["Each cluster is a free molecule, whose name gives the bond that breaks after a dash, or as atoms 1 and 2 of its SMILES, and one step's rate isn't a film's etch rate. The functionals' values are def2-TZVPD single points by PySCF 2.15.1, in SMD water unless another continuum is named, on B3LYP-D4's structures, which a learned potential proposed, and with B3LYP-D4's vibrations. Any CCSD(T) is Psi4 1.11's DLPNO, with MP2's correction to the basis limit and ωB97M-V's solvation. The separate reactants are the cluster alone, and the etchant with its waters, each at 1 mol/L but for water, which is pure.", "Against eight measured equilibria, ωB97M-V's net reactions are 28 kJ/mol (109%) too favourable for the four in which HF replaces a borate's OH, and 6 (47%) off on average for the rest."], "members": [{"member": "In(OH)₂(H₂O)–PH₂", "ωB97M-V": -296.6, "PBE0-D3(BJ)": -282.3, "r²SCAN-D4": -287.9, "LC-ωPBE-D3(BJ)": -300.1, "CCSD(T)": -305.8, "ωB97M-V in C-PCM": -290.0}, {"member": "In(OH)₂(H₂O)–AsH₂", "note": "The form of [OH][In]([OH])(<-[OH2])[O][AsH2] that is used has OH(As)(In) and OH(In) in place of the named form's O(As)(In) and OH₂(In), since none was found that is clearly lower by ωB97M-V.", "ωB97M-V": -264.9, "PBE0-D3(BJ)": -246.2, "r²SCAN-D4": -252.5, "LC-ωPBE-D3(BJ)": -268.7, "CCSD(T)": -273.3, "ωB97M-V in C-PCM": -247.3}], "agreement": {"margin": 4.0, "all methods": {"on_each_member's_sign": {"agree": 2, "disagree": 0}, "on_each_pair's_order": {"agree": 1, "disagree": 0}}, "PBE0-D3(BJ) against ωB97M-V": {"on_each_member's_sign": {"agree": 2, "disagree": 0}, "on_each_pair's_order": {"agree": 1, "disagree": 0}, "mean_difference": 16.5, "mean_absolute_difference_as_percent_of_the_mean_size": 5.9, "mean_absolute_difference_in_changes_between_members_as_percent_of_their_mean_size": 13.9}, "r²SCAN-D4 against ωB97M-V": {"on_each_member's_sign": {"agree": 2, "disagree": 0}, "on_each_pair's_order": {"agree": 1, "disagree": 0}, "mean_difference": 10.6, "mean_absolute_difference_as_percent_of_the_mean_size": 3.8, "mean_absolute_difference_in_changes_between_members_as_percent_of_their_mean_size": 11.7}, "LC-ωPBE-D3(BJ) against ωB97M-V": {"on_each_member's_sign": {"agree": 2, "disagree": 0}, "on_each_pair's_order": {"agree": 1, "disagree": 0}, "mean_difference": -3.65, "mean_absolute_difference_as_percent_of_the_mean_size": 1.3, "mean_absolute_difference_in_changes_between_members_as_percent_of_their_mean_size": 0.9}, "CCSD(T) against ωB97M-V": {"on_each_member's_sign": {"agree": 2, "disagree": 0}, "on_each_pair's_order": {"agree": 1, "disagree": 0}, "mean_difference": -8.8, "mean_absolute_difference_as_percent_of_the_mean_size": 3.1, "mean_absolute_difference_in_changes_between_members_as_percent_of_their_mean_size": 2.5}, "ωB97M-V in C-PCM against ωB97M-V": {"on_each_member's_sign": {"agree": 2, "disagree": 0}, "on_each_pair's_order": {"agree": 1, "disagree": 0}, "mean_difference": 12.1, "mean_absolute_difference_as_percent_of_the_mean_size": 4.3, "mean_absolute_difference_in_changes_between_members_as_percent_of_their_mean_size": 34.7}}}]}